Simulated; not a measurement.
{"material": "Er₃Si₅ on ZnTe(110)", "family": "semiconductors under one contact", "design": {"semiconductor": "ZnTe", "face": "(110)", "contact": "Er3Si5"}, "name": "Er₃Si₅ on ZnTe(110)", "semiconductor": "ZnTe", "semiconductor_face": "(110)", "contact": "Er3Si5", "contact_structure": "AlB₂ type with ordered vacancies", "contact_space_group": "P-62m", "spin": "none, so any magnetic order is left out", "terminating_element": null, "segregated_element": null, "method": "Periodic cells of alternating semiconductor and contact, each with two interfaces and its own orientation of the contact, which takes the strain. The learned potential PET-MAD chose each cell's endings and arrangement. Our DFT code then relaxed all but the semiconductor's middle in r²SCAN (PAW, 480 eV). A barrier joins r²SCAN's Fermi level to the bulk's HSE06 band edges through the electrostatic potential in that middle, with spin–orbit coupling in the valence edge. It and the interface energy are means of the cell's two interfaces. The interface energy is against the bulk semiconductor and the strained contact, whose strain energy is the learned potential's, at the chemical potentials given, which are in the middle of any range that is left free, and against the pure element for any added atoms. That with no reservoir has each cell at the potentials that favour it least, of those that the two crystals allow. A relaxation has settled once its forces are under 0.12 eV/Å and the next step promises under 0.03 eV, or once they are under 0.35 eV/Å and two steps have gained under 0.03 eV.", "check_against_measurements": {"summary": "The calculated electron barriers were compared with 84 published values, for cleanly laid metals and a few silicides on 16 semiconductors, and their difference between two semiconductors under one contact was 0.42 eV off (root mean square), or 0.38 eV without two partly finished cases. Diamond, SiC, GaN and ZnO were then set aside, as their barriers had been 0.6 to 1.2 eV off in separate checks of changing the contact, and on the other eleven it was 0.30 eV off, against 0.58 eV for predicting none, with barriers that were 0.16 eV too low on average, and nearly 0.4 eV on ZnS, ZnTe and CdTe. The difference between two contacts on one III–V crystal was worse than predicting none, and so was that between two nitrides or other such compounds on Si or Ge. On Ge, counting a later comparison, six of the seven contacts that were calculated under 0.35 eV measure 0.49 to 0.60. The ordered alloys, InAs, GaSb, AlSb, AlP, BP, BAs, BeTe, CdSe, the polar faces of CdS, compound contacts on any of these but Si and Ge, hole barriers, interface energies and the effect of changing the face are unchecked.", "properties": {"electron barrier": {"bar": "missed, with an error in a change of 0.42 eV, against a bar of 0.40 and 1.50 for predicting no change, once two partly finished cases are counted", "least_change_taken_as_resolved": "0.45 eV"}}, "failed": {"a barrier's change between two contacts on one III–V crystal": "an error in a change of 0.22 eV, against a bar of 0.40 and 0.17 for predicting no change", "a barrier's change between two nitrides or other such compounds on Si or Ge": "an error in a change of 0.36 eV, against a bar of 0.40 and 0.26 for predicting no change"}}, "known_limit": "Where our DFT code holds a lanthanide's 4f shell in the core, it uses pslibrary's PAW files with an added f projector. That projector was set by agreement with VASP, so a repeat in VASP isn't wholly independent.", "notes": ["the 4f electrons of Er are held in the core, as for a trivalent atom", "every interface is clean and at 0 K; the search lets the outer 3 to 4 Å of each crystal mix, which for a reactive metal can take up most or all of the contact, as that may be only 11 Å thick", "the search is short and can miss the lowest arrangement, and the barriers have no image lowering or band bending", "the k-mesh is shifted to leave out the zone's centre, so states at a band's very edge aren't sampled; a negative barrier means that the Fermi level lies in the band, and its size is rough", "VASP supplied the band edges' small steps from the k-mesh to the true extrema, and the spin–orbit shift", "the learned potential was given Y in place of Er"], "caution": "Some of these results are doubtful; see the notes after them.", "electron_barrier_eV": 0.79, "hole_barrier_eV": 1.17, "hse06_band_gap_eV": 1.96, "interface_energy_J_per_m2": -0.34, "interface_energy_with_no_reservoir_J_per_m2": 0.52, "values_are": "means over the cells", "cells_without_a_result": 0, "barrier_standard_error_eV": 0.17, "barrier_standard_error_is": "from the difference between a cell's two interfaces", "chemical_potentials_against_the_elements_eV": {"Zn": -0.57, "Te": -0.57, "Er": -0.93, "Si": -0.56}, "cells": [{"contact_face": "(10-10)", "contact_strains_percent": [5.0, -6.3], "area_angstrom2": 52.9, "formula": "Er16Si19Te24Zn20", "electron_barrier_eV": 0.93, "hole_barrier_eV": 1.02, "interface_energy_J_per_m2": -0.54, "rough_electron_barriers_at_the_semiconductors_upper_and_lower_faces_from_the_field_in_its_middle_eV": [1.15, 0.72], "depth_of_the_deepest_atom_whose_bonding_differs_from_the_bulks_angstrom": 4.1, "k_mesh": [4, 4, 1], "largest_force_eV_per_angstrom": 0.094, "relaxation_settled": true, "thickest_mixed_layer_angstrom": 1.6, "contact_atoms": 35, "contact_atoms_over_3.6_angstrom_from_the_semiconductors": 22, "structure_from_the_learned_potential": {"lattice_angstrom": [[4.324, 6.115, 0.0], [-4.324, 6.115, 0.0], [0.185, -5.684, 38.184]], "species": ["Er", "Er", "Si", "Si", "Si", "Si", "Er", "Er", "Zn", "Te", "Er", "Te", "Te", "Zn", "Te", "Zn", "Zn", "Te", "Te", "Te", "Zn", "Zn", "Te", "Te", "Zn", "Zn", "Te", "Te", "Zn", "Zn", "Te", "Te", "Zn", "Zn", "Te", "Te", "Zn", "Zn", "Te", "Te", "Zn", "Zn", "Te", "Zn", "Zn", "Te", "Zn", "Te", "Zn", "Te", "Er", "Te", "Te", "Te", "Er", "Er", "Si", "Si", "Si", "Si", "Si", "Er", "Er", "Er", "Er", "Si", "Si", "Si", "Si", "Er", "Er", "Si", "Si", "Si", "Si", "Si", "Si", "Er", "Er"], "cartesian_positions_angstrom": [[2.25, 7.697, -14.374], [-2.118, 7.711, -14.269], [0.07, 11.911, -13.916], [0.095, 5.897, -13.793], [0.06, 3.52, -13.838], [0.114, 9.542, -13.715], [2.264, 4.618, -12.18], [-2.05, 4.695, -12.149], [-0.779, 1.498, -11.87], [-2.51, 7.641, -11.207], [0.489, 7.732, -11.203], [0.106, 4.911, -9.831], [0.072, 10.598, -9.81], [2.117, 3.291, -9.211], [2.208, 7.792, -7.789], [4.203, 6.122, -7.535], [0.149, 6.245, -7.438], [-2.18, 7.561, -7.424], [0.0, 10.701, -5.405], [0.0, 4.586, -5.405], [2.162, 3.057, -5.405], [-2.162, 3.057, -5.405], [-2.162, 7.643, -3.243], [2.162, 7.643, -3.243], [-4.324, 6.115, -3.243], [0.0, 6.115, -3.243], [0.0, 10.701, -1.081], [0.0, 4.586, -1.081], [-2.162, 9.172, -1.081], [-2.162, 3.057, -1.081], [-2.162, 7.643, 1.081], [2.162, 7.643, 1.081], [-4.324, 6.115, 1.081], [0.0, 6.115, 1.081], [0.0, 10.701, 3.243], [0.0, 4.586, 3.243], [-2.162, 9.172, 3.243], [-2.162, 3.057, 3.243], [-2.162, 7.643, 5.405], [2.162, 7.643, 5.405], [-4.324, 6.115, 5.405], [0.0, 6.115, 5.405], [0.001, 4.508, 7.51], [-2.106, 9.194, 7.519], [2.115, 9.148, 7.597], [0.004, 10.755, 7.626], [0.048, 6.104, 9.531], [-2.144, 7.653, 9.632], [-0.025, 0.078, 9.816], [2.135, 7.741, 9.828], [-0.222, 8.1, 11.93], [0.104, 5.062, 12.098], [0.146, 11.071, 12.187], [-2.739, 8.181, 13.567], [-1.948, 5.3, 14.329], [2.29, 5.082, 14.342], [0.611, 7.947, 14.685], [0.249, 9.934, 16.097], [0.192, 3.982, 16.143], [-4.104, 6.176, 16.277], [0.223, 6.303, 16.346], [-2.01, 8.147, 16.551], [2.518, 8.11, 16.742], [2.408, 5.062, 18.207], [-1.912, 5.091, 18.201], [0.259, 3.151, 18.424], [0.257, 9.227, 18.405], [0.259, 0.8, 18.649], [0.266, 6.925, 18.698], [-1.922, 8.235, 20.257], [2.435, 8.24, 20.294], [0.259, 4.712, 20.286], [0.257, 10.863, 20.231], [0.262, 0.819, 21.968], [0.255, 6.915, 21.895], [0.26, 3.135, 22.142], [0.253, 9.257, 22.086], [-1.912, 5.072, 22.316], [2.432, 5.089, 22.316]]}, "structure_relaxed_in_r2scan": {"lattice_angstrom": [[4.324, 6.115, 0.0], [-4.324, 6.115, 0.0], [0.168, -5.652, 38.041]], "species": ["Er", "Er", "Si", "Si", "Si", "Si", "Er", "Er", "Zn", "Te", "Er", "Te", "Te", "Zn", "Te", "Zn", "Zn", "Te", "Te", "Te", "Zn", "Zn", "Te", "Te", "Zn", "Zn", "Te", "Te", "Zn", "Zn", "Te", "Te", "Zn", "Zn", "Te", "Te", "Zn", "Zn", "Te", "Te", "Zn", "Zn", "Te", "Zn", "Zn", "Te", "Zn", "Te", "Zn", "Te", "Er", "Te", "Te", "Te", "Er", "Er", "Si", "Si", "Si", "Si", "Si", "Er", "Er", "Er", "Er", "Si", "Si", "Si", "Si", "Er", "Er", "Si", "Si", "Si", "Si", "Si", "Si", "Er", "Er"], "cartesian_positions_angstrom": [[2.275, 7.685, -14.308], [-2.106, 7.699, -14.264], [0.073, 11.91, -13.896], [0.105, 5.896, -13.781], [0.071, 3.512, -13.778], [0.126, 9.537, -13.696], [2.28, 4.654, -12.198], [-2.038, 4.688, -12.18], [-0.928, 1.584, -11.709], [-2.554, 7.626, -11.241], [0.432, 7.733, -11.254], [0.1, 4.938, -9.866], [0.084, 10.583, -9.84], [2.118, 3.281, -9.29], [2.214, 7.784, -7.754], [4.211, 6.114, -7.56], [0.143, 6.241, -7.467], [-2.184, 7.592, -7.439], [0.0, 10.701, -5.405], [0.0, 4.586, -5.405], [2.162, 3.057, -5.405], [-2.162, 3.057, -5.405], [-2.162, 7.643, -3.243], [2.162, 7.643, -3.243], [-4.324, 6.115, -3.243], [0.0, 6.115, -3.243], [0.0, 10.701, -1.081], [0.0, 4.586, -1.081], [-2.162, 9.172, -1.081], [-2.162, 3.057, -1.081], [-2.162, 7.643, 1.081], [2.162, 7.643, 1.081], [-4.324, 6.115, 1.081], [0.0, 6.115, 1.081], [0.0, 10.701, 3.243], [0.0, 4.586, 3.243], [-2.162, 9.172, 3.243], [-2.162, 3.057, 3.243], [-2.162, 7.643, 5.405], [2.162, 7.643, 5.405], [-4.324, 6.115, 5.405], [0.0, 6.115, 5.405], [0.009, 4.511, 7.518], [-2.095, 9.183, 7.543], [2.116, 9.144, 7.613], [0.009, 10.761, 7.631], [0.05, 6.077, 9.571], [-2.131, 7.657, 9.666], [-0.011, 0.059, 9.866], [2.142, 7.735, 9.834], [-0.179, 8.108, 11.946], [0.116, 5.093, 12.156], [0.155, 11.06, 12.244], [-2.676, 8.204, 13.573], [-1.943, 5.354, 14.379], [2.311, 5.091, 14.416], [0.667, 7.902, 14.664], [0.246, 9.94, 16.084], [0.151, 3.979, 16.138], [-4.149, 6.21, 16.267], [0.203, 6.303, 16.359], [-2.019, 8.154, 16.562], [2.476, 8.101, 16.792], [2.386, 5.06, 18.149], [-1.913, 5.094, 18.131], [0.25, 3.155, 18.393], [0.25, 9.245, 18.368], [0.257, 0.802, 18.629], [0.265, 6.933, 18.72], [-1.93, 8.292, 20.208], [2.437, 8.305, 20.253], [0.239, 4.688, 20.251], [0.245, 10.823, 20.194], [0.255, 0.823, 21.849], [0.246, 6.909, 21.757], [0.261, 3.149, 22.079], [0.248, 9.27, 22.026], [-1.925, 5.082, 22.286], [2.423, 5.099, 22.282]]}}, {"contact_face": "(10-10)", "contact_strains_percent": [5.0, -6.3], "area_angstrom2": 52.9, "formula": "Er16Si20Te24Zn21", "electron_barrier_eV": 0.48, "hole_barrier_eV": 1.48, "interface_energy_J_per_m2": -0.32, "rough_electron_barriers_at_the_semiconductors_upper_and_lower_faces_from_the_field_in_its_middle_eV": [0.92, 0.03], "k_mesh": [4, 4, 1], "largest_force_eV_per_angstrom": 0.113, "relaxation_settled": true, "thickest_mixed_layer_angstrom": 2.8, "contact_atoms": 36, "contact_atoms_over_3.6_angstrom_from_the_semiconductors": 23, "structure_from_the_learned_potential": {"lattice_angstrom": [[4.324, 6.115, 0.0], [-4.324, 6.115, 0.0], [4.198, -0.094, 38.878]], "species": ["Er", "Er", "Si", "Si", "Si", "Si", "Si", "Zn", "Er", "Er", "Si", "Te", "Te", "Er", "Er", "Te", "Zn", "Te", "Zn", "Te", "Zn", "Te", "Zn", "Te", "Te", "Zn", "Zn", "Te", "Te", "Zn", "Zn", "Te", "Te", "Zn", "Zn", "Te", "Te", "Zn", "Zn", "Te", "Te", "Zn", "Zn", "Te", "Te", "Zn", "Zn", "Te", "Te", "Zn", "Zn", "Zn", "Zn", "Te", "Te", "Te", "Te", "Er", "Er", "Si", "Si", "Si", "Si", "Er", "Er", "Er", "Er", "Si", "Si", "Si", "Si", "Er", "Er", "Si", "Si", "Si", "Si", "Si", "Si", "Er", "Er"], "cartesian_positions_angstrom": [[0.076, 4.81, -16.971], [0.196, 10.927, -16.912], [2.291, 6.676, -16.699], [-2.032, 6.819, -16.684], [-2.018, 9.131, -16.342], [-2.042, 2.884, -16.304], [-2.091, 5.414, -14.856], [2.424, 5.124, -14.829], [0.082, 7.719, -14.664], [0.148, 1.725, -14.622], [0.056, 4.774, -14.041], [2.197, 7.988, -12.244], [-2.076, 8.006, -12.162], [-2.012, 4.98, -12.09], [1.999, 4.967, -12.015], [0.014, 10.807, -9.84], [2.13, 9.034, -9.749], [-0.016, 4.623, -9.711], [-2.117, 9.063, -9.699], [2.164, 7.617, -7.586], [0.004, 12.201, -7.551], [-2.164, 7.618, -7.564], [-0.0, 6.123, -7.498], [0.0, 10.701, -5.405], [0.0, 4.586, -5.405], [2.162, 3.057, -5.405], [-2.162, 3.057, -5.405], [-2.162, 7.643, -3.243], [2.162, 7.643, -3.243], [-4.324, 6.115, -3.243], [0.0, 6.115, -3.243], [0.0, 10.701, -1.081], [0.0, 4.586, -1.081], [-2.162, 9.172, -1.081], [-2.162, 3.057, -1.081], [-2.162, 7.643, 1.081], [2.162, 7.643, 1.081], [-4.324, 6.115, 1.081], [0.0, 6.115, 1.081], [0.0, 10.701, 3.243], [0.0, 4.586, 3.243], [-2.162, 9.172, 3.243], [-2.162, 3.057, 3.243], [-2.162, 7.643, 5.405], [2.162, 7.643, 5.405], [-4.324, 6.115, 5.405], [0.0, 6.115, 5.405], [0.002, 4.523, 7.488], [0.002, 10.638, 7.488], [-2.159, 9.121, 7.627], [2.164, 9.121, 7.627], [0.004, 6.077, 9.543], [0.005, 12.191, 9.543], [-2.158, 7.663, 9.875], [2.166, 7.663, 9.875], [0.018, 4.571, 11.642], [0.014, 10.686, 11.643], [0.002, 7.674, 12.455], [0.001, 1.559, 12.455], [2.167, 8.871, 14.218], [-2.157, 8.872, 14.218], [2.167, 6.572, 14.388], [-2.157, 6.572, 14.382], [0.006, 10.8, 14.606], [0.006, 4.685, 14.605], [0.01, 7.738, 16.247], [0.006, 1.623, 16.248], [-2.155, 3.591, 16.448], [2.167, 3.586, 16.447], [-2.151, 5.902, 16.743], [2.173, 5.896, 16.749], [0.006, 10.657, 18.308], [0.009, 4.549, 18.31], [2.172, 8.185, 18.335], [-2.149, 8.169, 18.326], [-2.149, 5.913, 19.834], [2.169, 5.912, 19.851], [-2.144, 3.605, 20.217], [2.158, 3.594, 20.231], [0.019, 1.646, 20.379], [-0.006, 7.762, 20.394]]}, "structure_relaxed_in_r2scan": {"lattice_angstrom": [[4.324, 6.115, 0.0], [-4.324, 6.115, 0.0], [4.206, -0.046, 38.729]], "species": ["Er", "Er", "Si", "Si", "Si", "Si", "Si", "Zn", "Er", "Er", "Si", "Te", "Te", "Er", "Er", "Te", "Zn", "Te", "Zn", "Te", "Zn", "Te", "Zn", "Te", "Te", "Zn", "Zn", "Te", "Te", "Zn", "Zn", "Te", "Te", "Zn", "Zn", "Te", "Te", "Zn", "Zn", "Te", "Te", "Zn", "Zn", "Te", "Te", "Zn", "Zn", "Te", "Te", "Zn", "Zn", "Zn", "Zn", "Te", "Te", "Te", "Te", "Er", "Er", "Si", "Si", "Si", "Si", "Er", "Er", "Er", "Er", "Si", "Si", "Si", "Si", "Er", "Er", "Si", "Si", "Si", "Si", "Si", "Si", "Er", "Er"], "cartesian_positions_angstrom": [[0.037, 4.785, -16.894], [0.233, 10.906, -16.833], [2.298, 6.641, -16.628], [-2.021, 6.807, -16.631], [-2.013, 9.125, -16.266], [-2.031, 2.829, -16.288], [-2.096, 5.469, -14.773], [2.413, 5.135, -14.759], [0.06, 7.66, -14.651], [0.184, 1.724, -14.598], [0.069, 4.752, -14.016], [2.199, 7.973, -12.268], [-2.065, 7.996, -12.142], [-1.987, 4.97, -12.088], [1.956, 4.952, -11.986], [0.013, 10.826, -9.867], [2.101, 9.053, -9.792], [-0.025, 4.608, -9.704], [-2.104, 9.088, -9.712], [2.164, 7.639, -7.591], [0.004, 12.202, -7.594], [-2.161, 7.64, -7.561], [0.001, 6.128, -7.534], [0.0, 10.701, -5.405], [0.0, 4.586, -5.405], [2.162, 3.057, -5.405], [-2.162, 3.057, -5.405], [-2.162, 7.643, -3.243], [2.162, 7.643, -3.243], [-4.324, 6.115, -3.243], [0.0, 6.115, -3.243], [0.0, 10.701, -1.081], [0.0, 4.586, -1.081], [-2.162, 9.172, -1.081], [-2.162, 3.057, -1.081], [-2.162, 7.643, 1.081], [2.162, 7.643, 1.081], [-4.324, 6.115, 1.081], [0.0, 6.115, 1.081], [0.0, 10.701, 3.243], [0.0, 4.586, 3.243], [-2.162, 9.172, 3.243], [-2.162, 3.057, 3.243], [-2.162, 7.643, 5.405], [2.162, 7.643, 5.405], [-4.324, 6.115, 5.405], [0.0, 6.115, 5.405], [0.0, 4.536, 7.498], [0.002, 10.651, 7.5], [-2.161, 9.125, 7.661], [2.163, 9.123, 7.66], [-0.002, 6.07, 9.584], [0.002, 12.184, 9.587], [-2.161, 7.666, 9.883], [2.163, 7.657, 9.876], [-0.016, 4.566, 11.684], [0.028, 10.68, 11.69], [0.019, 7.67, 12.487], [-0.003, 1.558, 12.489], [2.174, 8.862, 14.205], [-2.155, 8.876, 14.189], [2.168, 6.554, 14.328], [-2.155, 6.565, 14.357], [0.015, 10.804, 14.671], [0.004, 4.692, 14.667], [0.014, 7.757, 16.171], [0.005, 1.638, 16.176], [-2.152, 3.596, 16.436], [2.169, 3.597, 16.425], [-2.155, 5.915, 16.734], [2.173, 5.916, 16.72], [0.001, 10.634, 18.285], [0.014, 4.53, 18.289], [2.175, 8.185, 18.317], [-2.152, 8.197, 18.297], [-2.153, 5.923, 19.771], [2.164, 5.933, 19.807], [-2.147, 3.611, 20.166], [2.161, 3.597, 20.171], [0.022, 1.668, 20.367], [-0.012, 7.773, 20.372]]}}, {"contact_face": "(10-10)", "contact_strains_percent": [5.0, -6.3], "area_angstrom2": 79.3, "formula": "Er23Si27Te43Zn41", "electron_barrier_eV": 0.96, "hole_barrier_eV": 1.0, "interface_energy_J_per_m2": -0.15, "rough_electron_barriers_at_the_semiconductors_upper_and_lower_faces_from_the_field_in_its_middle_eV": [0.78, 1.13], "k_mesh": [4, 4, 1], "largest_force_eV_per_angstrom": 0.113, "relaxation_settled": true, "thickest_mixed_layer_angstrom": 3.2, "contact_atoms": 50, "contact_atoms_over_3.6_angstrom_from_the_semiconductors": 29, "structure_from_the_learned_potential": {"lattice_angstrom": [[4.324, 6.115, 0.0], [-8.647, 6.115, 0.0], [3.974, -2.093, 43.107]], "species": ["Si", "Si", "Si", "Er", "Er", "Si", "Si", "Er", "Si", "Er", "Er", "Er", "Zn", "Zn", "Te", "Te", "Zn", "Te", "Zn", "Te", "Er", "Te", "Te", "Zn", "Zn", "Te", "Te", "Zn", "Te", "Zn", "Te", "Zn", "Te", "Zn", "Te", "Zn", "Zn", "Te", "Te", "Te", "Te", "Zn", "Zn", "Zn", "Te", "Te", "Te", "Zn", "Zn", "Zn", "Te", "Te", "Te", "Zn", "Zn", "Zn", "Te", "Te", "Te", "Zn", "Zn", "Zn", "Te", "Te", "Te", "Zn", "Zn", "Zn", "Te", "Te", "Te", "Zn", "Zn", "Zn", "Zn", "Zn", "Zn", "Te", "Te", "Te", "Te", "Zn", "Te", "Te", "Zn", "Zn", "Zn", "Zn", "Zn", "Te", "Te", "Te", "Te", "Te", "Te", "Zn", "Er", "Zn", "Er", "Er", "Er", "Si", "Si", "Si", "Si", "Si", "Si", "Er", "Er", "Er", "Si", "Si", "Si", "Si", "Si", "Si", "Er", "Er", "Er", "Er", "Er", "Er", "Si", "Si", "Si", "Si", "Si", "Si", "Er", "Er", "Er", "Si", "Si", "Si"], "cartesian_positions_angstrom": [[-1.918, 2.354, -18.02], [-3.379, 6.394, -17.922], [-4.748, 10.569, -17.916], [0.587, 1.031, -18.264], [-0.842, 5.011, -18.22], [1.698, 3.695, -17.86], [0.218, 7.669, -17.815], [-2.29, 9.066, -18.112], [-5.583, 5.641, -17.776], [-3.605, 3.88, -16.191], [2.062, 6.094, -16.109], [-5.25, 8.196, -16.05], [-3.082, 11.025, -15.913], [-2.455, 6.935, -15.695], [0.49, 1.246, -15.211], [-0.738, 5.006, -15.076], [-2.092, 9.144, -14.613], [-4.636, 5.784, -14.205], [0.131, 7.871, -14.013], [-5.574, 10.36, -13.813], [0.357, 3.298, -12.73], [-2.093, 8.083, -12.095], [-2.187, 1.692, -12.034], [-4.137, 6.468, -11.721], [3.945, 5.884, -11.766], [-6.697, 7.283, -11.466], [0.0, 4.663, -9.922], [-2.108, 9.343, -9.78], [-4.225, 4.699, -9.756], [-2.126, 3.08, -9.745], [-4.473, 10.549, -9.614], [1.963, 2.953, -9.518], [-2.124, 7.709, -7.641], [0.004, 6.129, -7.591], [2.161, 7.657, -7.594], [4.27, 6.08, -7.552], [-4.264, 6.144, -7.542], [-6.515, 7.543, -7.434], [-4.324, 4.586, -5.405], [-4.324, 10.701, -5.405], [0.0, 4.586, -5.405], [-2.162, 9.172, -5.405], [-6.486, 9.172, -5.405], [-2.162, 3.057, -5.405], [-2.162, 7.643, -3.243], [-6.486, 7.643, -3.243], [-2.162, 1.529, -3.243], [-4.324, 6.115, -3.243], [-8.647, 6.115, -3.243], [0.0, 6.115, -3.243], [-4.324, 4.586, -1.081], [-4.324, 10.701, -1.081], [0.0, 4.586, -1.081], [-2.162, 9.172, -1.081], [-6.486, 9.172, -1.081], [-2.162, 3.057, -1.081], [-2.162, 7.643, 1.081], [-6.486, 7.643, 1.081], [-2.162, 1.529, 1.081], [-4.324, 6.115, 1.081], [-8.647, 6.115, 1.081], [0.0, 6.115, 1.081], [-4.324, 4.586, 3.243], [-4.324, 10.701, 3.243], [0.0, 4.586, 3.243], [-2.162, 9.172, 3.243], [-6.486, 9.172, 3.243], [-2.162, 3.057, 3.243], [-2.162, 7.643, 5.405], [-6.486, 7.643, 5.405], [-2.162, 1.529, 5.405], [-4.324, 6.115, 5.405], [-8.647, 6.115, 5.405], [0.0, 6.115, 5.405], [-2.153, 9.198, 7.491], [2.163, 3.087, 7.532], [-2.164, 3.044, 7.55], [-4.318, 4.581, 7.55], [-4.312, 10.722, 7.617], [-0.013, 4.587, 7.644], [-2.136, 7.602, 9.591], [-4.32, 6.157, 9.649], [-6.468, 7.682, 9.717], [2.129, 7.589, 9.722], [0.012, 0.051, 9.764], [-0.005, 6.012, 9.903], [-2.228, 9.327, 11.51], [-2.188, 3.05, 11.785], [-6.355, 9.17, 11.839], [-4.339, 4.602, 11.789], [-4.289, 10.912, 12.07], [-0.001, 4.502, 12.241], [-2.339, 7.692, 13.533], [1.686, 7.572, 13.979], [-5.995, 7.78, 14.119], [-4.086, 5.689, 14.283], [2.4, 4.741, 14.588], [-3.439, 3.479, 15.442], [-1.042, 6.027, 15.461], [-2.504, 10.116, 15.408], [0.058, 1.882, 15.483], [-4.559, 11.596, 16.855], [-2.961, 7.689, 17.107], [0.734, 4.347, 16.965], [-1.549, 3.632, 17.157], [-0.743, 8.484, 17.205], [-6.682, 6.313, 17.243], [-5.529, 8.918, 17.478], [1.693, 7.025, 17.564], [-4.103, 5.093, 17.618], [-3.767, 7.401, 19.367], [3.43, 5.298, 19.251], [-2.308, 3.341, 19.396], [-5.981, 6.596, 19.616], [1.253, 4.553, 19.439], [-0.166, 8.682, 19.586], [-2.644, 10.056, 19.161], [0.22, 1.898, 19.15], [-1.188, 6.033, 19.159], [-5.461, 9.106, 21.172], [1.775, 7.015, 21.197], [-3.968, 5.03, 21.215], [-2.265, 7.921, 21.204], [-3.809, 11.943, 21.169], [-0.787, 3.848, 21.217], [-0.156, 8.661, 22.837], [-5.962, 6.616, 22.726], [1.239, 4.556, 22.85], [-2.642, 10.088, 23.226], [0.229, 1.876, 23.238], [-1.196, 6.028, 23.281], [-3.772, 7.41, 23.026], [3.415, 5.325, 23.06], [-2.297, 3.306, 23.063]]}, "structure_relaxed_in_r2scan": {"lattice_angstrom": [[4.324, 6.115, 0.0], [-8.647, 6.115, 0.0], [3.974, -2.104, 42.95]], "species": ["Si", "Si", "Si", "Er", "Er", "Si", "Si", "Er", "Si", "Er", "Er", "Er", "Zn", "Zn", "Te", "Te", "Zn", "Te", "Zn", "Te", "Er", "Te", "Te", "Zn", "Zn", "Te", "Te", "Zn", "Te", "Zn", "Te", "Zn", "Te", "Zn", "Te", "Zn", "Zn", "Te", "Te", "Te", "Te", "Zn", "Zn", "Zn", "Te", "Te", "Te", "Zn", "Zn", "Zn", "Te", "Te", "Te", "Zn", "Zn", "Zn", "Te", "Te", "Te", "Zn", "Zn", "Zn", "Te", "Te", "Te", "Zn", "Zn", "Zn", "Te", "Te", "Te", "Zn", "Zn", "Zn", "Zn", "Zn", "Zn", "Te", "Te", "Te", "Te", "Zn", "Te", "Te", "Zn", "Zn", "Zn", "Zn", "Zn", "Te", "Te", "Te", "Te", "Te", "Te", "Zn", "Er", "Zn", "Er", "Er", "Er", "Si", "Si", "Si", "Si", "Si", "Si", "Er", "Er", "Er", "Si", "Si", "Si", "Si", "Si", "Si", "Er", "Er", "Er", "Er", "Er", "Er", "Si", "Si", "Si", "Si", "Si", "Si", "Er", "Er", "Er", "Si", "Si", "Si"], "cartesian_positions_angstrom": [[-1.894, 2.362, -17.94], [-3.37, 6.387, -17.884], [-4.744, 10.558, -17.917], [0.588, 1.022, -18.25], [-0.833, 5.019, -18.177], [1.704, 3.697, -17.786], [0.248, 7.677, -17.71], [-2.28, 9.053, -18.091], [-5.564, 5.643, -17.729], [-3.565, 3.9, -16.16], [2.121, 6.069, -16.132], [-5.212, 8.202, -16.032], [-3.101, 11.002, -15.916], [-2.474, 6.91, -15.646], [0.512, 1.236, -15.198], [-0.658, 5.085, -15.012], [-2.07, 9.143, -14.692], [-4.63, 5.807, -14.207], [0.07, 7.831, -14.16], [-5.633, 10.348, -13.793], [0.328, 3.233, -12.723], [-2.08, 8.092, -12.1], [-2.204, 1.702, -12.057], [-4.116, 6.505, -11.725], [3.914, 5.888, -11.768], [-6.703, 7.271, -11.452], [0.001, 4.674, -9.931], [-2.108, 9.347, -9.814], [-4.218, 4.71, -9.756], [-2.118, 3.083, -9.782], [-4.482, 10.547, -9.61], [1.95, 2.954, -9.531], [-2.123, 7.72, -7.635], [-0.001, 6.133, -7.607], [2.156, 7.671, -7.599], [4.259, 6.083, -7.571], [-4.263, 6.154, -7.56], [-6.523, 7.553, -7.433], [-4.324, 4.586, -5.405], [-4.324, 10.701, -5.405], [0.0, 4.586, -5.405], [-2.162, 9.172, -5.405], [-6.486, 9.172, -5.405], [-2.162, 3.057, -5.405], [-2.162, 7.643, -3.243], [-6.486, 7.643, -3.243], [-2.162, 1.529, -3.243], [-4.324, 6.115, -3.243], [-8.647, 6.115, -3.243], [0.0, 6.115, -3.243], [-4.324, 4.586, -1.081], [-4.324, 10.701, -1.081], [0.0, 4.586, -1.081], [-2.162, 9.172, -1.081], [-6.486, 9.172, -1.081], [-2.162, 3.057, -1.081], [-2.162, 7.643, 1.081], [-6.486, 7.643, 1.081], [-2.162, 1.529, 1.081], [-4.324, 6.115, 1.081], [-8.647, 6.115, 1.081], [0.0, 6.115, 1.081], [-4.324, 4.586, 3.243], [-4.324, 10.701, 3.243], [0.0, 4.586, 3.243], [-2.162, 9.172, 3.243], [-6.486, 9.172, 3.243], [-2.162, 3.057, 3.243], [-2.162, 7.643, 5.405], [-6.486, 7.643, 5.405], [-2.162, 1.529, 5.405], [-4.324, 6.115, 5.405], [-8.647, 6.115, 5.405], [0.0, 6.115, 5.405], [-2.157, 9.198, 7.506], [2.16, 3.087, 7.549], [-2.165, 3.057, 7.559], [-4.322, 4.593, 7.55], [-4.316, 10.727, 7.596], [-0.009, 4.597, 7.626], [-2.134, 7.618, 9.6], [-4.316, 6.152, 9.69], [-6.474, 7.674, 9.713], [2.126, 7.614, 9.71], [-0.006, 0.05, 9.769], [-0.002, 6.017, 9.917], [-2.232, 9.333, 11.549], [-2.196, 3.071, 11.795], [-6.387, 9.189, 11.836], [-4.344, 4.628, 11.834], [-4.322, 10.896, 12.022], [-0.002, 4.531, 12.195], [-2.307, 7.724, 13.596], [1.775, 7.589, 13.994], [-6.023, 7.825, 14.142], [-4.065, 5.714, 14.365], [2.426, 4.746, 14.676], [-3.373, 3.472, 15.496], [-1.032, 6.029, 15.543], [-2.485, 10.087, 15.527], [0.082, 1.879, 15.578], [-4.545, 11.585, 16.877], [-2.975, 7.659, 17.114], [0.758, 4.353, 16.985], [-1.518, 3.657, 17.202], [-0.738, 8.454, 17.244], [-6.663, 6.309, 17.264], [-5.521, 8.925, 17.557], [1.704, 7.018, 17.659], [-4.118, 5.066, 17.666], [-3.783, 7.384, 19.348], [3.443, 5.303, 19.251], [-2.319, 3.326, 19.396], [-5.998, 6.585, 19.639], [1.276, 4.559, 19.507], [-0.177, 8.671, 19.629], [-2.649, 10.044, 19.138], [0.224, 1.918, 19.134], [-1.183, 6.001, 19.14], [-5.412, 9.113, 21.151], [1.831, 7.026, 21.172], [-3.915, 5.053, 21.167], [-2.326, 7.89, 21.157], [-3.813, 11.943, 21.148], [-0.827, 3.826, 21.194], [-0.176, 8.668, 22.688], [-5.969, 6.62, 22.652], [1.238, 4.554, 22.745], [-2.649, 10.084, 23.186], [0.223, 1.87, 23.207], [-1.196, 6.02, 23.245], [-3.783, 7.389, 22.976], [3.423, 5.305, 23.024], [-2.315, 3.281, 22.994]]}}], "notes_on_the_results": {"notes": ["in cells 1 and 2 the two interfaces together are rich in the semiconductor's anions, as the search could choose among a face's endings and add atoms; a real contact with fewer to draw on could have another barrier", "at electron barriers under 0.19 eV the Fermi level is inside r²SCAN's own conduction band, whose electrons may hold the barrier up", "in all of its cells the two crystals have mixed, so the interface isn't abrupt: the barrier there is that of the mixed layer found, and not of the contact's own crystal and face, and the interface energy includes the heat of that reaction, as far as this thin cell and short search let it go", "the search could add or remove atoms at the chemical potentials given, as if from a reservoir, and the interface energy includes what that gained; had the two crystals been their only source, with pure elements left over, the same cells would give 0.52 J/m², or less if those elements reacted in turn", "the calculated gap is 0.2 to 0.4 eV narrower than the measured one"]}, "run_times": ["structure search with the learned potential PET-MAD, 3 runs (79 to 134 atoms): 429 to 757 s each on 16 vCPUs (AMD EPYC, Intel Xeon).", "r²SCAN relaxation in our DFT code, 3 runs (79 to 134 atoms): 59 to 214 s each on 16 vCPUs (AMD EPYC, Intel Xeon).", "r²SCAN single point in our DFT code (79 atoms): 641 s on 16 vCPUs (Intel Xeon).", "r²SCAN single point in our DFT code (81 atoms): 94 s on 16 vCPUs (AMD EPYC).", "r²SCAN single point in our DFT code (134 atoms): 319 s on 60 vCPUs (AMD EPYC)."]}